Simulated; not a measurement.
{"formula": "ZnCr2O(PO4)2", "space_group": "Pnma", "property": "band gap", "method": {"name": "HSE06, without phonons or spin–orbit coupling", "program": "dft", "known_error": "In our tests on 44 magnetic insulators of 3d metals, HSE06 missed the measured gap, mostly an edge of absorption, by 0.7 eV on average, and was usually too wide."}, "notes": ["The least direct gap is taken within one spin.", "Excitations within a partly filled d shell can absorb light far below this gap.", "Coordinates of k are in the reciprocal axes of the conventional cell.", "The remaining notes are on the crystal's structure and ground state.", "r²SCAN+U can choose the wrong magnetic order, or give one to a crystal that really has none."], "caution": "The crystal's structure or ground state is in some doubt; see the notes after the results.", "structure": {"cell": {"a": 13.913, "b": 6.192, "c": 7.206}, "sites": [["Zn", "4c", 0.2195, 0.25, 0.0669], ["Cr", "4a", 0, 0, 0], ["Cr", "4c", 0.1234, 0.25, 0.6413], ["P", "4c", 0.3081, 0.25, 0.6124], ["P", "4c", 0.4261, 0.25, 0.1343], ["O", "4c", 0.0034, 0.25, 0.5085], ["O", "4c", 0.0549, 0.25, 0.8705], ["O", "4c", 0.2354, 0.25, 0.4533], ["O", "4c", 0.2452, 0.25, 0.7906], ["O", "4c", 0.4724, 0.25, 0.3316], ["O", "8d", 0.132, 0.5379, 0.1109], ["O", "8d", 0.1442, 0.5606, 0.6217]], "relaxed_in": "r²SCAN+U (U = 1 eV on Cr)", "starting_structure": "a calculated one from the Materials Project"}, "values": {"band_gap_eV": 3.93, "gap_type": "indirect, but nearly direct", "valence_top_at": "zone-boundary point k = (0.5, 0, 0.5)", "conduction_bottom_at": "Γ", "least_direct_gap_eV": 3.94, "least_direct_gap_at": "Γ", "sizes_of_the_largest_moments_within_atomic_spheres_μB": {"Cr": 2.47}}, "ground_state": {"method": "r²SCAN+U", "program": "dft", "energy_above_hull_meV_per_atom": 49, "band_gap_eV": 2.35, "magnetic_order": "ferromagnetic", "kind_of_order_is_decided_in_this_method": false}, "notes_on_the_results": {"notes": ["Both edges belong to the majority spin.", "The remaining notes are on the crystal's structure and ground state.", "The magnetic order is undecided, since the lowest states are too close to rank with confidence."]}, "run_times": {"this_property": ["HSE06 single point with band energies (56 atoms, 18 k-points, bands at 7 k-points, spin-polarised): 2.9 min on 32 vCPUs (Intel Xeon)."]}}